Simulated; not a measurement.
{"formula": "Li3CuFe2O6", "space_group": "C2/m", "property": "magnetic ground state among collinear orders", "method": {"name": "r²SCAN+U (U = 3 eV on Cu and 2.5 eV on Fe)", "program": "dft", "known_error": "On oxides and halides with a U in our tests, it told rightly whether a magnet has a net moment or is an antiferromagnet in 158 of 184, missed measured ordered moments by 0.3 μB on average, and gave an order to 10 of 11 that really have none. Its competing phases and elements may have used any of our builds. Put on one zero, their energies agreed within 0.13 meV per atom in nine of ten, but about one magnetic run in fifty ended in another state."}, "notes": ["The moments are spins alone, and a site's is that within a sphere whose radius is about 0.4 of its atom's shortest bond.", "A label such as O1 counts that element's sites, in the structure's order.", "In our tests on ten oxides and oxychlorides of divalent Cu, the gap in r²SCAN with a U missed measured ones by 0.4 eV on average, and was from 1.0 too narrow to 0.4 too wide.", "Where Cu is beyond divalent, the gap and the moments can be false: r²SCAN with a U gave both to LaCuO₃, whose films are paramagnetic metals (Wang et al., arXiv:2504.07369, 2025)."], "caution": "Some of these results are doubtful; see the notes after them.", "structure": {"cell": {"a": 12.82, "b": 2.934, "c": 5.878, "beta": 103.61}, "sites": [["Li", "2a", 0, 0, 0], ["Li", "4i", 0.3382, 0, 0.6674], ["Cu", "2c", 0, 0, 0.5], ["Fe", "4i", 0.3341, 0, 0.1712], ["O", "4i", 0.1617, 0, 0.5902], ["O", "4i", 0.1706, 0, 0.0711], ["O", "4i", 0.4963, 0, 0.2639]], "relaxed_in": "r²SCAN+U (U = 3 eV on Cu and 2.5 eV on Fe)", "starting_structure": "a calculated one from the Materials Project"}, "values": {"magnetic_order": "antiferromagnetic", "kind_of_order_is_decided_in_this_method": true, "net_moment_μB_per_formula_unit": 0.0, "site_moments_μB": {"Cu": [0.96, -0.96], "Fe": [3.98, -3.98], "O1": [0.37, -0.37], "O2": [0.12, -0.12], "O3": [0.42, -0.42]}, "list_of_orders": [{"order": "spins opposed in none of the Cu–Fe pairs at 2.91 Å, none of the Fe–Fe pairs at 2.94 Å, none at 2.96 Å, none at 5.04 Å and all at 5.07 Å", "energy_meV_per_magnetic_atom": -6.9}, {"order": "the ground state's order (spins opposed in none of the Cu–Fe pairs at 2.91 Å, none of the Fe–Fe pairs at 2.94 Å, all at 2.96 Å, none at 5.04 Å and all at 5.07 Å)", "energy_meV_per_magnetic_atom": -6.0}, {"order": "spins opposed in none of the Cu–Fe pairs at 2.91 Å, none of the Fe–Fe pairs at 2.94 Å, all at 2.96 Å, none at 5.04 Å and none at 5.07 Å", "energy_meV_per_magnetic_atom": -5.5}, {"order": "parallel spins", "energy_meV_per_magnetic_atom": 0}, {"order": "spins opposed in all of the Cu–Fe pairs at 2.91 Å, none of the Fe–Fe pairs at 2.94 Å, none at 2.96 Å, none at 5.04 Å and all at 5.07 Å", "energy_meV_per_magnetic_atom": 28}, {"order": "Cu opposed to Fe (spins opposed in all of the Cu–Fe pairs at 2.91 Å, none of the Fe–Fe pairs at 2.94 Å, none at 2.96 Å, none at 5.04 Å and none at 5.07 Å)", "energy_meV_per_magnetic_atom": 29}]}, "ground_state": {"method": "r²SCAN+U", "program": "dft", "energy_above_hull_meV_per_atom": 24}, "notes_on_the_results": {"notes": ["By their coarse meshes of k-points, the list's energies can be several meV off.", "Spins are parallel out to 2.93 Å, and opposed in all of the Fe–Fe pairs at 2.97 Å. The spins form (100) layers 2.1 Å apart, three up and three down.", "This is the lowest state found from 19 collinear starts. The list's distances and energies, per Cu or Fe atom, are from rougher runs with fewer k-points, on the structure relaxed from parallel spins. With the two compared states relaxed and with the full k-points, this state lies 7.1 meV per Cu or Fe atom below parallel spins. The order that is lowest in the list has no final run to set against this one, so the pattern of the opposed spins is in doubt. The list leaves out further states, from +10.1 up."]}}